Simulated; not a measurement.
{"formula": "BaMn(BO3)2", "space_group": "R-3", "property": "altermagnetism and spin splitting", "method": {"name": "r²SCAN+U (U = 1.7 eV on Mn)", "program": "dft", "known_error": "Its classing of a given order agreed with a second analysis for all 137 antiferromagnets in our tests, so it is as sure as the calculated order and structure."}, "notes": ["These values belong to the calculated collinear order, which may well not be the real one, and another order would have others.", "The remaining notes are on the crystal's structure and ground state.", "In our tests on oxides, the gap in r²SCAN with a U missed measured ones by 0.5 eV on average, and was about as often too wide as too narrow.", "r²SCAN+U can choose the wrong magnetic order, or give one to a crystal that really has none."], "caution": "The crystal's structure or ground state is in some doubt; see the notes after the results.", "structure": {"cell": {"a": 4.866, "c": 17.244}, "sites": [["Ba", "3a", 0, 0, 0], ["Mn", "3b", 0, 0, 0.5], ["B", "6c", 0, 0, 0.225], ["O", "18f", 0.0217, 0.4296, 0.8975]], "relaxed_in": "r²SCAN+U (U = 1.7 eV on Mn)", "starting_structure": "a calculated one from the Alexandria database"}, "values": {"is_altermagnet": false, "largest_spin_moment_within_a_sphere_μB": 2.65}, "ground_state": {"method": "r²SCAN+U", "program": "dft", "energy_above_hull_meV_per_atom": 21, "magnetic_order": "antiferromagnetic", "kind_of_order_is_decided_in_this_method": false}, "notes_on_the_results": {"notes": ["In the calculated order, spins are parallel out to 4.87 Å, and opposed in all of the Mn–Mn pairs at 6.40 Å and in all at 8.04 Å. The real crystal's pattern can be another.", "It isn't an altermagnet, since a translation takes one spin's atoms to the other's, which makes the two spins' bands the same at every k-point. None of the orders that were searched is one.", "The remaining notes are on the crystal's structure and ground state.", "The magnetic order is undecided, since the lowest states are too close to rank with confidence.", "The gap depends on the order: in r²SCAN+U and on the same k-points, another state, with a net moment of 3.0 μB per formula unit, has a gap that is 0.08 eV narrower."]}}